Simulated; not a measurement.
{"formula": "Ag7Zn2Al2", "space_group": "Imm2", "property": "Bader charges", "method": {"name": "r²SCAN, with Bader's analysis of the density", "program": "our DFT code", "known_error": "In our tests on over 100 crystals, our DFT code's and VASP's mean charges of an element differed by 0.01 e in the median, and by about 0.3 e at most, in perchlorates, where our DFT code's match a calculation with all the electrons."}, "notes": ["Sites are numbered by element in the order of the structure's list, and are given only where an element's atoms differ by 0.05 e or more.", "A Bader charge is not an oxidation state: in a salt it's usually smaller, and in an alloy it also counts how the atoms share the space.", "Our own script averages the atoms' charges, and gives any maximum of the density on a bond between two like atoms of a non-metal or metalloid to those atoms.", "Electrons between the atoms, as in an electride, count as an atom's unless the density has a maximum there."], "values": {"mean_charges_e": {"Ag": -0.41, "Zn": 0.24, "Al": 1.2}, "charges_of_unlike_sites_e": {"Ag1": -0.4, "Ag2": -0.27, "Ag3": -0.51, "Ag4": -0.46, "Zn1": 0.17, "Zn2": 0.31}, "mean_basin_volumes_Å3": {"Ag": 19.1, "Zn": 13.6, "Al": 10.3}}, "structure": {"cell": {"a": 4.404, "b": 11.538, "c": 7.156}, "sites": [["Ag", "2a", 0, 0, 0], ["Ag", "4d", 0, 0.1382, 0.3281], ["Ag", "4d", 0, 0.3447, 0.5464], ["Ag", "4d", 0, 0.3607, 0.1389], ["Zn", "2a", 0, 0, 0.6309], ["Zn", "2b", 0, 0.5, 0.8325], ["Al", "4d", 0, 0.2094, 0.843]], "relaxed_in": "r²SCAN", "starting_structure": "a calculated one from the Alexandria database"}, "ground_state": {"method": "r²SCAN", "program": "our DFT code", "energy_above_hull_meV_per_atom": 49, "magnetic_order": "none"}, "run_times": {"this_property": ["Our DFT code, r²SCAN single point with Bader charges (11 atoms, 540 k-points): 75 s on 4 vCPUs (AMD EPYC)."]}}